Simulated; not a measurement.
{"formula": "CdCrO4", "space_group": "Cmcm", "property": "elastic stiffness", "method": {"name": "r²SCAN, from the stresses under strains of about 1% with the atoms relaxed, at 0 K", "program": "dft", "known_error": "In our tests of r²SCAN on semiconductors and insulators without moments, the bulk modulus was typically 6% from the measured one (167 crystals), and the shear modulus 4%, mostly too high (57)."}, "notes": ["The constants are the independent ones, in Voigt's notation, with x along a and y in the plane of a and b.", "The first three moduli are a polycrystal's, as Hill's means of Reuss's and Voigt's bounds, and they give the sound speeds and the Debye temperature. The hydrostatic bulk modulus is a single crystal's, in the limit of zero pressure. The minimum conductivity is Cahill's estimate of what vibrations alone would carry in the same solid fully disordered, at high temperature, and isn't the crystal's.", "An elastically stable crystal can still have unstable vibrations.", "The remaining notes are on the crystal's structure and ground state.", "The gap in r²SCAN is typically 20 to 30% too narrow, by our tests."], "structure": {"cell": {"a": 5.678, "b": 8.697, "c": 6.963}, "sites": [["Cd", "4a", 0, 0, 0], ["Cr", "4c", 0, 0.361, 0.25], ["O", "8f", 0, 0.2555, 0.0596], ["O", "8g", 0.2424, 0.4709, 0.25]], "relaxed_in": "r²SCAN", "starting_structure": "a calculated one from the Materials Project"}, "values": {"bulk_modulus_GPa": 58.8, "shear_modulus_GPa": 26.8, "young_modulus_GPa": 69.8, "poisson_ratio": 0.3, "elastically_stable": true, "elastic_constants_GPa": {"C11": 154, "C12": 43.8, "C13": 65.6, "C22": 67.9, "C23": 29.2, "C33": 87.6, "C44": 25.1, "C55": 36.0, "C66": 21.4}, "density_g_per_cm3": 4.41, "hydrostatic_bulk_modulus_GPa": 52.5, "bulk_modulus_bounds_GPa": [52.5, 65.2], "shear_modulus_bounds_GPa": [25.7, 27.9], "universal_anisotropy_index": 0.67, "bulk_over_shear_modulus": 2.19, "young_moduli_along_x_y_z_GPa": [96.8, 53.6, 57.7], "linear_compressibilities_along_x_y_z_per_TPa": [0.0, 11.5, 7.6], "longitudinal_sound_speed_km_per_s": 4.63, "transverse_sound_speed_km_per_s": 2.47, "mean_sound_speed_km_per_s": 2.75, "debye_temperature_K": 338, "minimum_lattice_thermal_conductivity_W_per_m_K": 0.9}, "measured": ["Measured: density 4.5 g/cm³ (orthorhombic, 298 K)."], "ground_state": {"method": "r²SCAN", "program": "dft", "energy_above_hull_meV_per_atom": 0, "magnetic_order": "none"}, "run_times": {"this_property": ["r²SCAN relaxation in a fixed cell for the elastic constants, 7 runs (12 atoms, 128 k-points): from 9 s (1 step) to 14 s (5 steps) on 16 vCPUs (AMD EPYC), summing to 86 s."]}}